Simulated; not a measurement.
{"material": "P6₃/mmc Ru(0001) on I4/mmm In(001)", "family": "joints between two conductors", "design": {"substrate": "In", "film": "Ru", "fit": 1}, "method": "One abrupt interface between two stoichiometric slabs in vacuum, at 0 K, with the film strained to the substrate. Indices are on the axes of each space group's standard setting. Each crystal was relaxed beforehand in r²SCAN+rVV10 in VASP. The learned potential PET-MAD ranked its faces and endings, and with D3 chose the arrangement, and but for magnetic metals and some other magnets set the film's thinning and inner displacements and each slab's far face, which DFT holds as they are. r²SCAN+rVV10 in our DFT code (PAW, 480 eV, dipole correction) relaxed up to 6 Å on each side of the interface, and the same atoms of each slab alone, for up to three pairs of endings. The values are those of the pair with the highest work of separation less the cost of its two cuts, which is the potential's less what the bare slabs gain in DFT.", "check_against_measurements": {"summary": "The works were compared with published values for 30 pairs. The 6 pairs of solid elements, whose values rest on estimated surface energies, were 0.27 J/m² off (root mean square), but the 24 of a metal on a carbide, nitride or boride, mostly measured as liquid drops and then raised by 28% (the median by which the solid metals' calculated surface energies exceed their liquids' measured surface tensions), were 1.3 J/m² too high on average, and their differences hardly beat predicting none (1.15 against 1.26 J/m²). The work functions of 41 faces, nearly all of elements, were 0.31 eV off, and 0.11 eV too low on average. Works between other compounds, and the distance, are unchecked. About a fifth of the library was added after this comparison: most of its magnets, ordered alloys and semimetals, every crystal of over 24 atoms, and those with Pr, Nd or a noble gas.", "properties": {"work of separation": {"bar": "missed, with an error in a change of 1.18 J/m², against a bar of 0.45 and 1.44 for predicting no change", "least_change_taken_as_resolved": "1.45 J/m²"}, "contact potential": {"bar": "missed, with an error in a change of 0.41 eV, against a bar of 0.30 and 0.82 for predicting no change", "least_change_taken_as_resolved": "0.45 eV"}}}, "warnings": ["Nothing tests how far the two crystals would react in time, or whether this interface could be grown. Other faces, endings or oxygen contents can give very different values."], "caution": "Some of these results are doubtful; see the notes after them.", "substrate": {"formula": "In", "space_group": "I4/mmm", "face": "(001)", "cells_in_the_ending": 1, "outer_planes_before_relaxing": "In, In at 2.4 Å", "bare_work_function_eV": 4.09}, "film": {"formula": "Ru", "space_group": "P6_3/mmc", "face": "(0001)", "cells_in_the_ending": 1, "outer_planes_before_relaxing": "Ru, Ru at 2.1 Å", "note": "The lattice lengths are the unstrained crystal's, and the bare levels the strained film's.", "bare_work_function_eV": 5.04}, "fit": "5 cells of Ru(0001) on 3 of In(001), with [1-100] along [110], in 32.8 Å² and 45 atoms; the film is strained by +4.0% and +0.0% in the plane and −0.8% along its normal", "values": {"work_of_separation_J_per_m2": 3.0, "shortest_distance_across_A": 2.7, "contact_potential_eV": 0.95}, "standard_errors": {}, "definitions": {"work_of_separation_J_per_m2": "The energy to part the interface into two relaxed slabs, with the film still strained.", "shortest_distance_across_A": "The shortest distance between an atom of the substrate and one of the film.", "contact_potential_eV": "The film's work function less the substrate's, on the bare faces that join."}, "search": ["the learned potential PET-MAD, with D3's dispersion, relaxed 32 placings, and has a work of separation of 2.87 J/m² for this one", "Ru ends, before relaxing and in one cell of its face, in Ru, Ru at 2.1 Å"], "other_endings": [], "bonding": "shortest distance across 2.70 Å (Ru–In, the film's atom first); contacts within 1.17 times their covalent radii and 0.7 Å of both atoms' shortest: Ru–In 27.4 per nm² at 2.70–3.07 Å", "structure": {"cell_A": [[3.307, 3.307, 0.0], [-6.614, 3.307, 0.0], [0.0, 0.0, 35.84]], "symbols": "In In In In In In In In In In In In In In In Ru Ru Ru Ru Ru Ru Ru Ru Ru Ru Ru Ru Ru Ru Ru Ru Ru Ru Ru Ru Ru Ru Ru Ru Ru Ru Ru Ru Ru Ru", "substrate_atoms": 15, "positions_from_the_learned_potential_A": [[-3.31, 3.31, 6.91], [-1.65, 4.96, 9.27], [-3.31, 3.31, 11.63], [-1.66, 4.93, 13.93], [-3.49, 3.28, 16.18], [-3.31, 6.61, 6.91], [-4.96, 4.96, 9.27], [0.0, 0.0, 11.63], [1.62, 1.64, 13.93], [-3.34, 6.44, 16.19], [0.0, 3.31, 6.91], [-1.65, 1.65, 9.27], [0.0, 3.31, 11.63], [-1.57, 1.73, 14.02], [0.14, 3.46, 16.19], [-3.27, 6.01, 28.93], [1.82, 3.16, 26.9], [-3.26, 6.02, 24.76], [1.83, 3.16, 22.67], [-3.26, 6.03, 20.54], [1.81, 3.18, 18.49], [-1.94, 1.38, 28.93], [-3.47, 1.84, 26.9], [-1.94, 1.39, 24.76], [-3.47, 1.84, 22.67], [-1.94, 1.38, 20.56], [-3.45, 1.82, 18.48], [0.7, 2.04, 28.93], [-0.82, 2.5, 26.9], [0.71, 2.05, 24.76], [-0.82, 2.5, 22.68], [0.7, 2.06, 20.54], [-0.83, 2.49, 18.51], [-3.93, 3.36, 28.93], [-5.45, 3.82, 26.9], [-3.92, 3.37, 24.76], [-5.45, 3.82, 22.66], [-3.91, 3.37, 20.54], [-5.41, 3.85, 18.48], [-1.28, 4.02, 28.93], [-2.81, 4.48, 26.9], [-1.28, 4.03, 24.76], [-2.81, 4.49, 22.67], [-1.27, 4.03, 20.54], [-2.78, 4.53, 18.48]], "relaxed_positions_A": [[-3.31, 3.31, 6.91], [-1.65, 4.96, 9.27], [-3.31, 3.31, 11.63], [-1.64, 4.95, 13.97], [-3.48, 3.28, 16.28], [-3.31, 6.61, 6.91], [-4.96, 4.96, 9.27], [0.0, 0.0, 11.63], [1.62, 1.65, 14.0], [-3.34, 6.42, 16.28], [0.0, 3.31, 6.91], [-1.65, 1.65, 9.27], [0.0, 3.31, 11.63], [-1.56, 1.77, 14.1], [0.16, 3.47, 16.3], [-3.27, 6.02, 29.01], [1.82, 3.17, 26.98], [-3.26, 6.02, 24.84], [1.81, 3.16, 22.73], [-3.25, 6.03, 20.63], [1.81, 3.17, 18.61], [-1.94, 1.39, 29.01], [-3.47, 1.84, 26.98], [-1.94, 1.39, 24.84], [-3.48, 1.84, 22.73], [-1.94, 1.39, 20.64], [-3.46, 1.82, 18.6], [0.7, 2.05, 29.01], [-0.82, 2.5, 26.98], [0.71, 2.05, 24.84], [-0.83, 2.5, 22.74], [0.71, 2.05, 20.63], [-0.82, 2.5, 18.62], [-3.93, 3.37, 29.01], [-5.45, 3.83, 26.98], [-3.92, 3.38, 24.84], [-5.46, 3.82, 22.73], [-3.9, 3.38, 20.62], [-5.42, 3.83, 18.59], [-1.28, 4.03, 29.01], [-2.81, 4.49, 26.98], [-1.28, 4.04, 24.84], [-2.82, 4.48, 22.73], [-1.28, 4.04, 20.63], [-2.8, 4.52, 18.59]], "largest_force_eV_per_A": 0.021}, "notes_on_the_results": {"warnings": ["The calculated cell of In differs in shape from its measured one by over 5%, so the fit and the strains may not be the real crystal's."]}, "run_times": ["structure search with the learned potential PET-MAD and D3 (45 atoms): 86 s on 16 vCPUs (AMD EPYC).", "r²SCAN+rVV10 relaxation of a slab in our DFT code, 3 runs (15 to 45 atoms): 25 to 93 s each on 16 vCPUs (AMD EPYC, Intel Xeon).", "r²SCAN+rVV10 single point of a slab in our DFT code, 3 runs (15 to 45 atoms): 11 to 155 s each on 16 vCPUs (AMD EPYC, Intel Xeon)."]}